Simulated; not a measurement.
{"formula": "Cs2TcCl2F4", "space_group": "C2/m", "property": "orbital make-up of the electronic states", "method": {"name": "r²SCAN+rVV10, with Löwdin's projections of the states", "program": "our DFT code", "known_error": "In our tests on 61 crystals, our DFT code and VASP agreed within 0.05 eV on a centre and 1 point on a share nine times in ten, but another choice of orbitals often changes a share by 10 to 60% of itself, and typically moves a centre by 0.1 eV, or by 0.3 for an early metal's d and 0.7 for a metal's p."}, "notes": ["Our DFT code projects the states on free atoms' orbitals, made orthogonal by Löwdin's method, and our own script averages over energy, so counts and shares are approximate.", "A shell's centre is the mean energy of the middle 80% of its filled states, over all its element's atoms, and its marks are the means around their 10% and 90% points. Its count includes its share of the bonds, so a formally empty shell has one too.", "What a shell has below the lowest energy that is counted, as in the 2s bands of N, O and F, is left out, so its count can be short.", "Energies are from the valence-band top, and states are counted down to −12 eV, or −17 for Cs 5p. A shell may have gaps between its marks, so its centre is a mean and needn't be a level. Weight in a distant band can pull a mark far out, and the centre too.", "The shares of the highest filled and the lowest empty state are means over any states that are degenerate with them. Those within 0.3 eV can differ, since a flatter band nearby can outweigh that state.", "The rest of the states lies in shells that aren't named, such as most elements' outer s, or in no orbital, as between the atoms. Most metals' empty p shells aren't projected on, so their neighbours' counts and shares take in part of that weight.", "The empty d shell of Cs isn't projected on, so the other atoms' shares take in part of that weight.", "These states are calculated without spin–orbit coupling, which would split Cs 5p.", "The remaining notes are on the crystal's structure and ground state.", "Without a U, the gap in r²SCAN+rVV10 of a compound with moments on an open d shell can be several times too narrow.", "r²SCAN+rVV10 can choose the wrong magnetic order, or give one to a crystal that really has none."], "values": {"filled_shells": {"Cs 5p": {"electrons_per_atom": 6.0, "centre_eV": -6.75, "lower_mark_eV": -7.0, "upper_mark_eV": -5.6}, "Tc 4d": {"electrons_per_atom": 4.7, "centre_eV": -3.11, "lower_mark_eV": -5.8, "upper_mark_eV": 0.0}, "Cl 3p": {"electrons_per_atom": 5.5, "centre_eV": -2.23, "lower_mark_eV": -4.4, "upper_mark_eV": -1.3}, "F 2p": {"electrons_per_atom": 5.6, "centre_eV": -3.87, "lower_mark_eV": -5.6, "upper_mark_eV": -2.3}}, "shares_within_0.3_eV_of_the_valence_band_top_percent": {"Tc 4d": 57, "F 2p": 22, "Cl 3p": 19, "the rest": 2}, "shares_within_0.3_eV_of_the_conduction_band_bottom_percent": {"Tc 4d": 79, "F 2p": 10, "Cl 3p": 8, "the rest": 2}, "shares_of_the_highest_filled_state_percent": {"Tc 4d": 64, "F 2p": 34, "the rest": 2}, "shares_of_the_lowest_empty_state_percent": {"Tc 4d": 80, "F 2p": 10, "Cl 3p": 8, "the rest": 2}}, "structure": {"cell": {"a": 10.822, "b": 6.778, "c": 5.522, "beta": 86.47}, "sites": [["Cs", "4i", 0.3517, 0, 0.7518], ["Tc", "2a", 0, 0, 0], ["Cl", "4i", 0.1532, 0, 0.2846], ["F", "8j", 0.0894, 0.2099, 0.8235]], "relaxed_in": "r²SCAN+rVV10", "starting_structure": "a calculated one from the Alexandria database"}, "ground_state": {"method": "r²SCAN+rVV10", "program": "our DFT code", "energy_above_hull_meV_per_atom": 53, "magnetic_order": "antiferromagnetic"}, "notes_on_the_results": {"notes": ["The highest energy at which Cs 5p holds most of the states is −6.47 eV, and the next band begins 0.50 eV above that."]}, "run_times": {"this_property": ["Our DFT code, r²SCAN+rVV10 single point with density of states (18 atoms, 5×5×5 k-mesh, 10×10×10 k-mesh for the density of states, spin-polarised): 82 s on 16 vCPUs (Intel Xeon)."]}}